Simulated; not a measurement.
{"material": "KTaO₃/Sr₀.₅Pb₀.₅ZrO₃ on Ba₀.₅Ca₀.₅Zr₀.₅Sn₀.₅O₃(001)", "family": "junctions of perovskite oxides", "design": {"substrate": "Ba0.5Ca0.5Zr0.5Sn0.5O3", "face": "001", "first": "KTaO3", "second": "Sr0.5Pb0.5ZrO3"}, "junction": "KTaO₃/Sr₀.₅Pb₀.₅ZrO₃ on Ba₀.₅Ca₀.₅Zr₀.₅Sn₀.₅O₃(001)", "structure": "perovskite", "substrate": "Ba₀.₅Ca₀.₅Zr₀.₅Sn₀.₅O₃", "face": "(001)", "method": {"program": "dft", "version": "0.2.0 for most permittivities and relaxations of superlattices", "settings": "PAW at 520 eV. Each layer is relaxed in r²SCAN as a strained bulk crystal. Its band edges are those of a dielectric-dependent hybrid, which is PBE0 with its share of exact exchange set once to the inverse of the layer's electronic permittivity in r²SCAN. r²SCAN adds the shifts from a finer k-mesh and from spin–orbit coupling. The potentials at the atoms of an r²SCAN superlattice line up the two layers, whose middles are held while the interfaces relax, and the barriers are the mean of its two interfaces'."}, "check_against_measurements": {"summary": "The barrier for holes was compared with five measured junctions (Schafranek et al., 2011; Treske et al., 2015; Baniecki et al., 2017; Kim et al., 2019; Hoffmann et al., 2026), which are too few for a verdict. Two of the five are photoemission values that their authors think 0.3 and 0.4 eV too small, and two more junctions were left out since laboratories disagree. Its mean error was 0.58 eV in a value, more than the measured values' mean size of 0.34 eV, and 0.43 eV in a change between two junctions, which beats predicting no change (0.73 eV) only through one of the five. Two barriers calculated as 1.1 eV were measured as 0.16 and 0.30 eV, and one calculated as −0.54 eV as 0.15 eV. HSE06, which hadn't been chosen beforehand, did better on the same five, with 0.37 eV in a value and 0.16 eV in a change. The barrier for electrons did worse than predicting no change, with a mean error of 1.2 eV on six junctions, whose values were derived from valence offsets and gaps, or from tunnelling fits that their authors call underestimates (Kim et al., 2017 and 2019; Cho et al., 2021). Alloys and the gaps are unchecked.", "properties": {"barrier for holes": {"bar": "missed, with too few cases, an error in a change of 0.43 eV, against a bar of 0.35 and 0.73 for predicting no change, and an error in a value of 0.58 eV, against a bar of 0.17", "least_change_taken_as_resolved": "0.75 eV"}}, "failed": {"barrier for electrons": "an error in a change of 0.83 eV, against a bar of 0.13 and 0.27 for predicting no change"}}, "warnings": "An alloy is one small ordered cell, the interfaces are undoped, and the atoms don't vibrate. Whether a layer could be grown, or would relax its strain, separate or take another structure, is untested. Each bulk layer keeps a centre of inversion, so a ferroelectric is calculated unpolarised. The superlattice's free planes can polarise. In five junctions with a titanate, barring their moves in the plane changed the r²SCAN line-up by up to 0.05 eV. Relaxed in the DFT code's r²SCAN, eleven alloys' lattice constants lay from 0.1% below to 0.8% above the interpolated ones, so an alloy's strains can be out by that much. Two B cations in equal amounts are in rock-salt order, whose gap may be far from a random alloy's. The layers share an AO plane at one interface and a BO₂ plane at the other, and the barriers are the mean of the two. Those planes leave no charge even where the cations' valences differ, so any electron gas is left out.", "definitions": "The barrier for electrons is the second layer's conduction edge less the first's, and that for holes is the first's valence edge less the second's. Of the four methods, the last is the result, and the only one that the check against measurements speaks of. The substrate only sets the lattice in the plane. Strain is positive under tension, against a lattice that in an alloy is interpolated linearly between calculated ones.", "barriers_from_the_first_layer_into_the_second_eV": {"r²SCAN": {"electrons": 1.504, "holes": -0.651}, "HSE06": {"electrons": 1.541, "holes": -0.89}, "dielectric-dependent hybrid": {"electrons": 1.511, "holes": -0.858}, "that hybrid with spin–orbit coupling": {"electrons": 1.49, "holes": -0.869}}, "calculated_alignment": "staggered (type II)", "layers": [{"material": "KTaO₃", "is_an_ordered_model_of_an_alloy": false, "strains_along_the_cell_vectors_in_the_plane_percent": [2.13, 2.13], "principal_strains_in_the_plane_percent": [2.13, 2.13], "strain_along_the_growth_percent": -0.73, "mean_bonds_A": {"Ta–O": 2.019}, "mean_B_O_B_angles_degrees": {"in the plane": 180.0, "across the plane": 180.0}, "electronic_permittivity_r2scan": 4.98, "share_of_exact_exchange": 0.201, "orbitals_of_the_edges_r2scan": {"valence": {"O 2p": 1.0}, "conduction": {"Ta 5d": 1.0}}, "gap_eV": {"r²SCAN": 2.472, "HSE06": 3.414, "dielectric-dependent hybrid": 3.733, "that hybrid with spin–orbit coupling": 3.598}, "structure_before_relaxing_A": {"symbols": ["O", "O", "O", "O", "O", "O", "O", "O", "O", "O", "O", "O", "Ta", "Ta", "Ta", "Ta", "K", "K", "K", "K"], "cell": [[5.763, 0.0, 0.0], [0.0, 5.763, 0.0], [0.0, 0.0, 7.879883]], "positions": [[1.296675, 1.584825, -0.197007], [4.178175, 1.296675, 0.197007], [1.584825, 4.466325, -0.197007], [4.466325, 4.178175, 0.197007], [0.288135, 0.0, 1.969971], [2.593365, 2.8815, 1.969971], [1.296675, 1.584825, 4.136948], [4.178175, 1.296675, 3.742934], [1.584825, 4.466325, 4.136948], [4.466325, 4.178175, 3.742934], [-0.288135, 0.0, 5.909912], [3.169635, 2.8815, 5.909912], [0.0, 0.0, 0.0], [2.8815, 2.8815, 0.0], [0.0, 0.0, 3.939941], [2.8815, 2.8815, 3.939941], [2.8815, 0.0, 1.969971], [0.0, 2.8815, 1.969971], [2.8815, 0.0, 5.909912], [0.0, 2.8815, 5.909912]]}, "structure_after_relaxing_A": {"symbols": ["O", "O", "O", "O", "O", "O", "O", "O", "O", "O", "O", "O", "Ta", "Ta", "Ta", "Ta", "K", "K", "K", "K"], "cell": [[5.763, 0.0, 0.0], [0.0, 5.763, 0.0], [0.0, 0.0, 7.922142]], "positions": [[1.440739, 1.44076, 7.921811], [4.322239, 1.44074, 0.000331], [1.440761, 4.32226, 7.921811], [4.322261, 4.32224, 0.000331], [0.000646, 0.000308, 1.980535], [2.880854, 2.881808, 1.980535], [1.440739, 1.44076, 3.961402], [4.322239, 1.44074, 3.96074], [1.440761, 4.32226, 3.961402], [4.322261, 4.32224, 3.96074], [5.762354, -0.000308, 5.941606], [2.882146, 2.881192, 5.941606], [0.0, 0.0, 0.0], [2.8815, 2.8815, 0.0], [0.0, -0.0, 3.961071], [2.8815, 2.8815, 3.961071], [2.881404, 0.000447, 1.980535], [9.6e-05, 2.881947, 1.980535], [2.881596, -0.000447, 5.941606], [-9.6e-05, 2.881053, 5.941606]]}}, {"material": "Sr₀.₅Pb₀.₅ZrO₃", "is_an_ordered_model_of_an_alloy": true, "strains_along_the_cell_vectors_in_the_plane_percent": [-1.13, -1.13], "principal_strains_in_the_plane_percent": [-1.13, -1.13], "strain_along_the_growth_percent": 0.94, "mean_bonds_A": {"Zr–O": 2.097}, "mean_B_O_B_angles_degrees": {"in the plane": 155.0, "across the plane": 158.7}, "electronic_permittivity_r2scan": 5.04, "share_of_exact_exchange": 0.199, "orbitals_of_the_edges_r2scan": {"valence": {"O 2p": 0.758, "Pb 6s": 0.234}, "conduction": {"O 2s": 0.006, "O 2p": 0.016, "Zr 4d": 0.932, "Pb 6p": 0.045}}, "gap_eV": {"r²SCAN": 3.326, "HSE06": 4.065, "dielectric-dependent hybrid": 4.386, "that hybrid with spin–orbit coupling": 4.219}, "structure_before_relaxing_A": {"symbols": ["O", "O", "O", "O", "O", "O", "O", "O", "O", "O", "O", "O", "Zr", "Zr", "Zr", "Zr", "Sr", "Pb", "Sr", "Pb"], "cell": [[5.763, 0.0, 0.0], [0.0, 5.763, 0.0], [0.0, 0.0, 8.299512]], "positions": [[1.296675, 1.584825, -0.207499], [4.178175, 1.296675, 0.207499], [1.584825, 4.466325, -0.207499], [4.466325, 4.178175, 0.207499], [0.288134, 0.0, 2.074878], [2.593366, 2.8815, 2.074878], [1.296675, 1.584825, 4.357255], [4.178175, 1.296675, 3.942257], [1.584825, 4.466325, 4.357255], [4.466325, 4.178175, 3.942257], [-0.288134, 0.0, 6.224634], [3.169634, 2.8815, 6.224634], [0.0, 0.0, 0.0], [2.8815, 2.8815, 0.0], [0.0, 0.0, 4.149756], [2.8815, 2.8815, 4.149756], [2.8815, 0.0, 2.074878], [0.0, 2.8815, 2.074878], [2.8815, 0.0, 6.224634], [0.0, 2.8815, 6.224634]]}, "structure_after_relaxing_A": {"symbols": ["O", "O", "O", "O", "O", "O", "O", "O", "O", "O", "O", "O", "Zr", "Zr", "Zr", "Zr", "Sr", "Pb", "Sr", "Pb"], "cell": [[5.763, 0.0, 0.0], [0.0, 5.763, 0.0], [0.0, 0.0, 8.320492]], "positions": [[1.223532, 1.659655, 7.981747], [4.057525, 1.178947, 0.241528], [1.705475, 4.584053, 8.078963], [4.539468, 4.103345, 0.338744], [0.38199, 0.089324, 2.080123], [2.493409, 2.933232, 2.080123], [1.223532, 1.659655, 4.49899], [4.057525, 1.178947, 3.918717], [1.705475, 4.584053, 4.401774], [4.539468, 4.103345, 3.821501], [5.38101, -0.089324, 6.240369], [3.269591, 2.829768, 6.240369], [-0.0, 0.0, -0.0], [2.8815, 2.8815, -0.0], [-0.0, 0.0, 4.160246], [2.8815, 2.8815, 4.160246], [2.909676, -0.153611, 2.080123], [-0.013559, 2.779917, 2.080123], [2.853324, 0.153611, 6.240369], [0.013559, 2.983083, 6.240369]]}}], "superlattice": {"thicknesses_A": {"KTaO₃": 21.8, "Sr₀.₅Pb₀.₅ZrO₃": 27.0}, "atoms_held": [1, 3, 6, 8, 11, 14, 17, 20, 23, 26, 29, 31, 34, 36, 39, 42, 45, 48, 51, 53, 56, 59, 63, 66, 70, 73, 76, 79, 82, 85, 89, 92, 95, 98, 102, 105, 108, 111, 115, 118], "structure_before_relaxing_A": {"symbols": ["O", "O", "O", "O", "O", "O", "O", "O", "O", "O", "O", "O", "O", "O", "O", "O", "O", "O", "O", "O", "O", "O", "O", "O", "O", "O", "O", "O", "O", "O", "O", "O", "O", "Ta", "Ta", "Ta", "Ta", "Ta", "Ta", "Ta", "Ta", "Ta", "Ta", "Ta", "K", "K", "K", "K", "K", "K", "K", "K", "K", "K", "K", "O", "O", "O", "O", "O", "O", "O", "O", "O", "O", "O", "O", "O", "O", "O", "O", "O", "O", "O", "O", "O", "O", "O", "O", "O", "O", "O", "O", "O", "O", "O", "O", "O", "O", "O", "O", "O", "O", "O", "Zr", "Zr", "Zr", "Zr", "Zr", "Zr", "Zr", "Zr", "Zr", "Zr", "Zr", "Zr", "Zr", "Sr", "Sr", "Sr", "Pb", "Pb", "Pb", "Sr", "Sr", "Sr", "Sr", "Pb", "Pb", "Pb"], "cell": [[5.763, 0.0, 0.0], [0.0, 5.763, 0.0], [0.0, 0.0, 48.82749]], "positions": [[1.440739, 1.44076, 48.827159], [1.440739, 1.44076, 7.921811], [1.440739, 1.44076, 15.843953], [4.322239, 1.44074, 7.922473], [4.322239, 1.44074, 15.844615], [1.440761, 4.32226, 48.827159], [1.440761, 4.32226, 7.921811], [1.440761, 4.32226, 15.843953], [4.322261, 4.32224, 7.922473], [4.322261, 4.32224, 15.844615], [0.000646, 0.000308, 1.980535], [0.000646, 0.000308, 9.902677], [0.000646, 0.000308, 17.824819], [2.880854, 2.881808, 1.980535], [2.880854, 2.881808, 9.902677], [2.880854, 2.881808, 17.824819], [1.440739, 1.44076, 3.961402], [1.440739, 1.44076, 11.883544], [1.440739, 1.44076, 19.805686], [4.322239, 1.44074, 3.96074], [4.322239, 1.44074, 11.882882], [4.322239, 1.44074, 19.805024], [1.440761, 4.32226, 3.961402], [1.440761, 4.32226, 11.883544], [1.440761, 4.32226, 19.805686], [4.322261, 4.32224, 3.96074], [4.322261, 4.32224, 11.882882], [4.322261, 4.32224, 19.805024], [5.762354, 5.762692, 5.941606], [5.762354, 5.762692, 13.863748], [2.882146, 2.881192, 5.941606], [2.882146, 2.881192, 13.863748], [2.882146, 2.881192, 21.78589], [0.0, 0.0, 0.0], [0.0, 0.0, 7.922142], [0.0, 0.0, 15.844284], [2.8815, 2.8815, 7.922142], [2.8815, 2.8815, 15.844284], [0.0, 0.0, 3.961071], [0.0, 0.0, 11.883213], [0.0, 0.0, 19.805355], [2.8815, 2.8815, 3.961071], [2.8815, 2.8815, 11.883213], [2.8815, 2.8815, 19.805355], [2.881404, 0.000447, 1.980535], [2.881404, 0.000447, 9.902677], [2.881404, 0.000447, 17.824819], [9.6e-05, 2.881947, 1.980535], [9.6e-05, 2.881947, 9.902677], [9.6e-05, 2.881947, 17.824819], [2.881596, 5.762553, 5.941606], [2.881596, 5.762553, 13.863748], [5.762904, 2.881053, 5.941606], [5.762904, 2.881053, 13.863748], [5.762904, 2.881053, 21.78589], [1.223532, 1.659655, 23.527269], [1.223532, 1.659655, 31.847761], [1.223532, 1.659655, 40.168253], [4.057525, 1.178947, 24.107542], [4.057525, 1.178947, 32.428034], [4.057525, 1.178947, 40.748526], [4.057525, 1.178947, 0.241528], [1.705475, 4.584053, 23.624485], [1.705475, 4.584053, 31.944977], [1.705475, 4.584053, 40.265469], [4.539468, 4.103345, 24.204758], [4.539468, 4.103345, 32.52525], [4.539468, 4.103345, 40.845742], [4.539468, 4.103345, 0.338744], [0.38199, 0.089324, 25.946137], [0.38199, 0.089324, 34.266629], [0.38199, 0.089324, 42.587121], [2.493409, 2.933232, 25.946137], [2.493409, 2.933232, 34.266629], [2.493409, 2.933232, 42.587121], [1.223532, 1.659655, 28.365004], [1.223532, 1.659655, 36.685496], [1.223532, 1.659655, 45.005988], [4.057525, 1.178947, 27.784731], [4.057525, 1.178947, 36.105223], [4.057525, 1.178947, 44.425715], [1.705475, 4.584053, 28.267788], [1.705475, 4.584053, 36.58828], [1.705475, 4.584053, 44.908772], [4.539468, 4.103345, 27.687515], [4.539468, 4.103345, 36.008007], [4.539468, 4.103345, 44.328499], [5.38101, 5.673676, 21.785891], [5.38101, 5.673676, 30.106383], [5.38101, 5.673676, 38.426875], [5.38101, 5.673676, 46.747367], [3.269591, 2.829768, 30.106383], [3.269591, 2.829768, 38.426875], [3.269591, 2.829768, 46.747367], [-0.0, 0.0, 23.866014], [-0.0, 0.0, 32.186506], [-0.0, 0.0, 40.506998], [2.8815, 2.8815, 23.866014], [2.8815, 2.8815, 32.186506], [2.8815, 2.8815, 40.506998], [2.8815, 2.8815, 0.0], [-0.0, 0.0, 28.02626], [-0.0, 0.0, 36.346752], [-0.0, 0.0, 44.667244], [2.8815, 2.8815, 28.02626], [2.8815, 2.8815, 36.346752], [2.8815, 2.8815, 44.667244], [2.909676, 5.609389, 25.946137], [2.909676, 5.609389, 34.266629], [2.909676, 5.609389, 42.587121], [5.749441, 2.779917, 25.946137], [5.749441, 2.779917, 34.266629], [5.749441, 2.779917, 42.587121], [2.853324, 0.153611, 21.785891], [2.853324, 0.153611, 30.106383], [2.853324, 0.153611, 38.426875], [2.853324, 0.153611, 46.747367], [0.013559, 2.983083, 30.106383], [0.013559, 2.983083, 38.426875], [0.013559, 2.983083, 46.747367]]}, "structure_after_relaxing_A": {"symbols": ["O", "O", "O", "O", "O", "O", "O", "O", "O", "O", "O", "O", "O", "O", "O", "O", "O", "O", "O", "O", "O", "O", "O", "O", "O", "O", "O", "O", "O", "O", "O", "O", "O", "Ta", "Ta", "Ta", "Ta", "Ta", "Ta", "Ta", "Ta", "Ta", "Ta", "Ta", "K", "K", "K", "K", "K", "K", "K", "K", "K", "K", "K", "O", "O", "O", "O", "O", "O", "O", "O", "O", "O", "O", "O", "O", "O", "O", "O", "O", "O", "O", "O", "O", "O", "O", "O", "O", "O", "O", "O", "O", "O", "O", "O", "O", "O", "O", "O", "O", "O", "O", "Zr", "Zr", "Zr", "Zr", "Zr", "Zr", "Zr", "Zr", "Zr", "Zr", "Zr", "Zr", "Zr", "Sr", "Sr", "Sr", "Pb", "Pb", "Pb", "Sr", "Sr", "Sr", "Sr", "Pb", "Pb", "Pb"], "cell": [[5.763, 0.0, 0.0], [0.0, 5.763, 0.0], [0.0, 0.0, 48.82749]], "positions": [[1.424199, 1.37048, 48.573851], [1.440739, 1.44076, 7.921811], [1.416151, 1.422348, 15.836464], [4.322239, 1.44074, 7.922473], [4.299742, 1.462406, 15.852796], [1.408246, 4.377859, 48.599988], [1.440761, 4.32226, 7.921811], [1.41729, 4.342996, 15.835032], [4.322261, 4.32224, 7.922473], [4.298657, 4.303297, 15.852024], [0.052323, 0.010461, 1.953246], [0.000646, 0.000308, 9.902677], [-0.008105, -0.00314, 17.823291], [2.787043, 2.871479, 2.036306], [2.880854, 2.881808, 9.902677], [2.812445, 2.882401, 17.813964], [1.417653, 1.41947, 3.991009], [1.440739, 1.44076, 11.883544], [1.455046, 1.399143, 19.876035], [4.308892, 1.460684, 3.950173], [4.322239, 1.44074, 11.882882], [4.304224, 1.45456, 19.756686], [1.417515, 4.351069, 3.984675], [1.440761, 4.32226, 11.883544], [1.45046, 4.363876, 19.871727], [4.307456, 4.309221, 3.944175], [4.322261, 4.32224, 11.882882], [4.282566, 4.338058, 19.772327], [5.737187, 5.763077, 5.94306], [5.762354, 5.762692, 13.863748], [2.866178, 2.88385, 5.95268], [2.882146, 2.881192, 13.863748], [2.974547, 2.844331, 21.731745], [-0.021535, 0.026472, -0.023433], [0.0, 0.0, 7.922142], [0.134872, 0.001254, 15.841636], [2.8815, 2.8815, 7.922142], [3.012667, 2.883341, 15.841805], [0.145031, 0.005026, 3.968484], [0.0, 0.0, 11.883213], [0.118704, 0.013967, 19.813199], [3.024111, 2.884338, 3.96169], [2.8815, 2.8815, 11.883213], [3.01804, 2.900365, 19.80076], [2.925393, 0.011895, 1.992136], [2.881404, 0.000447, 9.902677], [2.948345, 0.007689, 17.793821], [0.034189, 2.89711, 1.981976], [9.6e-05, 2.881947, 9.902677], [0.074582, 2.88632, 17.814331], [2.920811, 5.764694, 5.955032], [2.881596, 5.762553, 13.863748], [5.800292, 2.884361, 5.9557], [5.762904, 2.881053, 13.863748], [5.80705, 2.919663, 21.813847], [1.23793, 1.657108, 23.759061], [1.223532, 1.659655, 31.847761], [1.22083, 1.660203, 40.178023], [4.071027, 1.166418, 23.969969], [4.057525, 1.178947, 32.428034], [4.049023, 1.174807, 40.739762], [4.368582, 1.408392, -0.04217], [1.760409, 4.616806, 23.647413], [1.705475, 4.584053, 31.944977], [1.70063, 4.584565, 40.271585], [4.551854, 4.106372, 24.129304], [4.539468, 4.103345, 32.52525], [4.534232, 4.107162, 40.837731], [4.343827, 4.379001, -0.009595], [0.342563, 0.019312, 25.950835], [0.38199, 0.089324, 34.266629], [0.348782, 0.080703, 42.590331], [2.539334, 2.968637, 25.947383], [2.493409, 2.933232, 34.266629], [2.514171, 2.935476, 42.583338], [1.227813, 1.658852, 28.345273], [1.223532, 1.659655, 36.685496], [1.155419, 1.719784, 44.921092], [4.048575, 1.167192, 27.784113], [4.057525, 1.178947, 36.105223], [4.020985, 1.131493, 44.49507], [1.706089, 4.581188, 28.273042], [1.705475, 4.584053, 36.58828], [1.755126, 4.631435, 44.855777], [4.554513, 4.091838, 27.726208], [4.539468, 4.103345, 36.008007], [4.594419, 4.047932, 44.43071], [5.577651, 5.750695, 21.725204], [5.382742, 5.680398, 30.110456], [5.38101, 5.673676, 38.426875], [5.527722, 5.67814, 46.769756], [3.270029, 2.82367, 30.109849], [3.269591, 2.829768, 38.426875], [3.1578, 2.866408, 46.7243], [0.056831, -0.0098, 23.892747], [0.0, 0.0, 32.186506], [-0.007862, 0.001395, 40.497988], [2.876251, 2.869722, 23.883974], [2.8815, 2.8815, 32.186506], [2.8876, 2.884155, 40.49849], [2.873245, 2.910614, -0.021288], [-0.004451, 0.002101, 28.037629], [0.0, 0.0, 36.346752], [0.021024, 0.0013, 44.660567], [2.897186, 2.888573, 28.034971], [2.8815, 2.8815, 36.346752], [2.861642, 2.865138, 44.661053], [2.919701, 5.627892, 25.916872], [2.909676, 5.609389, 34.266629], [2.903573, 5.612083, 42.585291], [5.79031, 2.811934, 25.90183], [5.749441, 2.779917, 34.266629], [5.773793, 2.782959, 42.603847], [2.967267, 0.066954, 21.814387], [2.852444, 0.155355, 30.10393], [2.853324, 0.153611, 38.426875], [2.890319, 0.06448, 46.78949], [0.02034, 2.984308, 30.089843], [0.013559, 2.983083, 38.426875], [-0.082432, 2.991693, 46.756297]]}}, "run_times": ["r²SCAN relaxation of a strained layer in the DFT code, 4 runs (20 atoms): 32 to 84 s each on 16 vCPUs (Intel Xeon).", "r²SCAN bands and permittivity of a strained layer in the DFT code, 2 runs (20 atoms): 51 to 142 s each on 16 vCPUs (AMD EPYC, Intel Xeon).", "r²SCAN, HSE06, dielectric-dependent hybrid and spin–orbit levels of a strained layer in the DFT code, 2 runs (20 atoms): 137 to 273 s each on 16 vCPUs (Intel Xeon).", "r²SCAN relaxation of the superlattice (120 atoms): 172 s on 16 vCPUs (AMD EPYC)."]}